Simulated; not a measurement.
{"material": "amorphous Sb₄₇Te₅₃", "family": "selector and phase-change alloys", "design": {"base": "Te", "second": "Sb", "second_percent": 47, "third": null, "third_percent": 0, "fourth": null, "fourth_percent": 0}, "nominal_atomic_percent": {"Sb": 47.0, "Te": 53.0}, "method": "One cell of this glass, which learned potentials quenched from the melt and DFT then relaxed. One cell's values scatter about the glass's. The melts were cooled under a load, which was chosen to bring six trial glasses near their measured densities. So fast a quench leaves more disorder than a real glass has, and the composition may really crystallise or unmix. VASP then calculated the cells in r²SCAN+rVV10 at one k-point, without spin. A cell counts as relaxed if no force is over 0.15 eV/Å. A learned potential proposes how the ions follow a strain or a field, and directions in which it slides are pinned. That can leave one cell's modulus a fifth too high. The moduli are Voigt's averages, an upper bound. Neighbours are counted within 0.4 Å of the sum of their covalent radii but not across four-membered rings, and their means are over the atoms. The mean bond length averages each kind of bond's median. The formation energy is from the elements' crystals and molecules, whose runs had their own cutoff and k-meshes, with no correction. The electrons' responses are plain r²SCAN's. The spectrum is of independent electrons on a finer mesh, with the empty bands raised by HSE06's shift. Tauc's line is fitted where α is 100,000 to 400,000 per cm. The index is at 1550 nm, from that spectrum alone. The index leaves out the defects' absorption, below the Tauc gap or under 0.25 eV in r²SCAN. A nearly gapless cell's index can be a fifth from the others'.", "check_against_measurements": {"summary": "Against measurements on chalcogenide films and glasses, this method's mean error, and its root-mean-square error in a change, were: density 3% low and 4% (32 cases, and 1 with no value); Young's modulus 14% low and 20% (32 cases); index 7% high and 11% (18 cases); dielectric constant κ 4% high and 24% (8 cases, and 2 with no value); Tauc gap 22% low and 29% (27 cases). Over amorphous materials of all sorts, they were 1% high and 2% for 50 bond lengths, and 1% high and 13% for 53 coordination numbers. Between like materials the Tauc gap did no better than predicting no change. There were too few cases to judge dielectric constant κ. No formation energy or thermal conductivity was compared.", "properties": {"density": {"bar": "met", "least_change_taken_as_resolved": "10%"}, "Young's modulus": {"bar": "missed, with an error in a change of 20%, against a bar of 13% and 44% for predicting no change", "least_change_taken_as_resolved": "22%"}, "refractive index": {"bar": "missed, with an error in a change of 11%, against a bar of 3.5% and 22% for predicting no change", "least_change_taken_as_resolved": "13%"}, "mean bond length": {"bar": "missed, with an error in a change of 2.7% among films, against a bar of 2% and 22% for predicting no change", "least_change_taken_as_resolved": "4%"}, "mean coordination number": {"bar": "missed, with an error in a change of 13% (15% among films), against a bar of 10% and 69% for predicting no change", "least_change_taken_as_resolved": "17%"}}, "failed": {"Tauc gap, between like materials": "an error in a change of 29%, against a bar of 9% and 24% for predicting no change"}}, "atoms_in_the_cell": {"Sb": 46, "Te": 52}, "density_g_per_cm3": 5.948, "youngs_modulus_gpa": 20.678, "mean_coordination": 2.714, "mean_bond_length_angstrom": 2.888, "formation_energy_ev_per_atom": 0.011, "static_dielectric_constant": 43.484, "refractive_index": 5.222, "tauc_gap_ev": 0.601, "bulk_modulus_gpa": 17.413, "shear_modulus_gpa": 7.94, "electronic_dielectric_constant": 21.08, "hse06_gap_between_levels_at_gamma_ev": 0.739, "failures": [], "structure_from_the_learned_potential": {"cubic_cell_side_angstrom": 14.819, "positions_angstrom": {"Sb": [[0.491, 3.776, 11.678], [11.218, 7.336, 6.972], [0.336, 13.764, 14.731], [6.652, 9.944, 10.93], [2.327, 6.617, 2.523], [11.987, 9.678, 14.815], [0.399, 9.051, 12.974], [5.552, 14.457, 2.396], [0.685, 13.552, 11.857], [7.621, 9.464, 13.72], [7.997, 7.88, 2.877], [14.596, 7.102, 8.948], [11.6, 12.931, 2.201], [6.526, 3.592, 4.718], [2.764, 13.811, 2.943], [12.217, 10.357, 4.851], [7.817, 13.016, 8.023], [3.523, 12.011, 8.372], [12.633, 9.248, 8.758], [1.738, 1.411, 8.86], [6.783, 1.771, 14.418], [14.494, 14.062, 5.951], [4.568, 9.593, 5.169], [2.256, 1.027, 0.912], [11.741, 2.264, 2.569], [6.445, 5.919, 0.484], [11.999, 0.146, 7.16], [6.004, 5.254, 8.7], [0.916, 7.884, 6.251], [8.782, 4.459, 8.966], [4.32, 4.901, 11.071], [4.457, 11.255, 14.493], [13.046, 0.281, 11.611], [10.249, 6.849, 12.004], [4.356, 7.876, 11.371], [10.134, 11.302, 7.737], [11.116, 3.053, 14.24], [8.264, 1.145, 5.126], [10.106, 5.724, 2.836], [13.823, 4.517, 5.096], [13.816, 5.523, 14.704], [3.37, 0.833, 5.116], [7.07, 7.491, 6.832], [9.511, 1.078, 11.125], [5.623, 14.068, 11.357], [7.444, 12.246, 2.267]], "Te": [[13.913, 11.315, 2.876], [8.189, 12.832, 10.857], [7.343, 6.368, 12.636], [13.72, 1.93, 9.365], [7.695, 12.407, 14.268], [0.816, 13.53, 8.608], [4.71, 3.809, 14.559], [8.805, 7.999, 9.476], [1.821, 9.001, 10.507], [4.789, 14.577, 8.69], [8.173, 3.939, 1.602], [9.842, 0.559, 14.117], [12.568, 5.141, 8.152], [6.129, 14.087, 5.243], [12.714, 7.265, 4.517], [8.766, 9.268, 5.248], [0.652, 1.919, 5.829], [1.635, 11.252, 0.254], [4.942, 3.26, 7.083], [6.933, 2.21, 11.612], [2.948, 12.007, 5.582], [13.788, 11.042, 11.525], [4.174, 11.567, 11.562], [3.417, 8.301, 7.561], [13.516, 0.111, 2.877], [11.726, 13.071, 9.313], [9.103, 0.487, 2.491], [11.257, 2.854, 5.262], [10.22, 9.752, 12.514], [2.283, 1.514, 11.744], [6.166, 10.741, 7.821], [2.208, 9.222, 3.574], [13.358, 6.903, 11.985], [12.168, 12.562, 14.247], [4.123, 2.751, 3.184], [5.6, 10.115, 2.258], [3.991, 8.363, 14.136], [14.341, 3.729, 2.357], [14.236, 10.659, 6.906], [1.749, 5.295, 13.701], [2.042, 4.778, 9.377], [14.67, 7.655, 1.511], [10.163, 10.039, 2.086], [10.914, 6.673, 0.253], [5.633, 6.658, 4.264], [13.774, 1.924, 13.87], [8.806, 1.712, 8.305], [10.604, 12.95, 5.42], [10.89, 3.681, 11.48], [4.418, 14.667, 14.365], [1.921, 5.397, 5.111], [8.79, 5.275, 6.198]]}}, "structure_relaxed_by_dft": {"cubic_cell_side_angstrom": 15.06, "positions_angstrom": {"Sb": [[0.465, 3.894, 11.864], [11.426, 7.465, 6.957], [0.496, 14.148, 14.997], [6.76, 10.217, 11.169], [2.466, 6.763, 2.687], [12.248, 9.58, 0.1], [0.291, 8.912, 13.048], [5.749, 14.697, 2.373], [0.925, 14.174, 12.141], [7.703, 9.592, 13.953], [8.118, 8.138, 2.678], [14.799, 7.181, 9.067], [11.933, 13.096, 2.053], [6.732, 3.462, 5.116], [2.917, 14.145, 2.95], [12.315, 10.423, 4.876], [7.922, 13.041, 8.165], [3.453, 12.142, 8.498], [12.951, 9.471, 9.124], [1.661, 1.497, 8.807], [6.899, 1.804, 14.584], [14.817, 14.167, 6.067], [4.465, 9.84, 5.176], [2.423, 1.102, 0.914], [11.763, 2.286, 2.713], [6.61, 5.92, 0.509], [12.139, 14.955, 7.13], [5.952, 5.483, 8.737], [0.822, 8.023, 6.329], [8.806, 4.965, 9.337], [4.455, 5.062, 11.214], [4.36, 11.622, 14.707], [13.351, 0.341, 11.755], [10.218, 7.223, 11.885], [4.477, 8.036, 11.475], [10.259, 11.364, 7.79], [11.325, 2.97, 14.464], [8.318, 0.957, 5.446], [10.164, 5.941, 2.846], [14.029, 4.526, 5.218], [14.107, 5.486, 0.041], [3.542, 0.732, 5.252], [7.058, 7.739, 6.613], [9.605, 1.184, 11.292], [5.707, 14.179, 11.484], [7.538, 12.414, 2.257]], "Te": [[14.11, 11.445, 2.982], [8.295, 12.835, 11.011], [7.541, 6.511, 12.888], [13.939, 1.998, 9.466], [7.766, 12.489, 14.484], [0.803, 13.786, 8.704], [4.863, 3.874, 14.749], [8.828, 8.605, 9.749], [1.921, 9.052, 10.731], [4.757, 14.696, 8.862], [8.31, 4.014, 1.694], [10.037, 0.525, 14.321], [12.617, 5.391, 8.381], [6.162, 14.187, 5.21], [12.938, 7.251, 4.535], [8.673, 9.564, 5.107], [0.657, 1.815, 5.85], [1.54, 11.478, 0.103], [5.272, 3.052, 7.532], [7.079, 2.377, 11.82], [2.908, 12.266, 5.702], [13.949, 10.847, 11.505], [4.044, 11.917, 11.742], [3.352, 8.533, 7.565], [13.609, 0.158, 2.9], [11.744, 13.24, 9.383], [9.195, 0.559, 2.824], [11.49, 2.936, 5.408], [10.46, 9.878, 12.926], [2.313, 1.585, 11.8], [6.138, 10.898, 8.009], [2.17, 9.419, 3.563], [13.569, 6.756, 12.297], [12.602, 12.528, 14.408], [4.487, 2.747, 3.52], [5.597, 10.404, 2.214], [4.468, 8.659, 14.244], [14.526, 3.67, 2.558], [14.318, 10.826, 7.049], [1.764, 5.217, 14.016], [2.127, 4.865, 9.616], [15.015, 7.647, 1.616], [10.428, 10.133, 2.193], [11.152, 6.651, 0.305], [5.808, 6.835, 4.21], [14.007, 1.937, 14.01], [9.28, 2.336, 8.602], [10.782, 12.959, 5.408], [11.122, 3.55, 11.683], [4.542, 14.994, 14.524], [1.958, 5.541, 5.226], [9.074, 5.666, 6.503]]}}, "run_times": ["melt and quench on a learned NEP in LAMMPS, and an anneal on PET-MAD-S 1.6, 6 runs (98 to 102 atoms): 1,184 to 1,367 s each on 4 vCPUs (AMD EPYC).", "r²SCAN+rVV10 relaxation in VASP, 6 runs (98 to 102 atoms): 557 to 2,833 s each on 16 vCPUs (AMD EPYC, Intel Xeon).", "r²SCAN response to a field in VASP, with no result: 126 s on 16 vCPUs (AMD EPYC).", "r²SCAN+rVV10 elastic constants in VASP, 6 runs (98 to 102 atoms): 858 to 1,940 s each on 16 vCPUs (AMD EPYC).", "HSE06 levels in VASP, 4 runs (98 to 102 atoms): 143 to 239 s each on 16 vCPUs (AMD EPYC, Intel Xeon).", "r²SCAN optical spectrum in VASP, 4 runs (98 to 102 atoms): 782 to 979 s each on 16 vCPUs (AMD EPYC).", "r²SCAN response to a field in VASP, 3 runs (98 to 102 atoms): 2,809 to 7,006 s each on 16 vCPUs (AMD EPYC, Intel Xeon).", "r²SCAN+rVV10 force constants in VASP, 2 runs (98 to 102 atoms): 483 to 1,043 s each on 16 vCPUs (AMD EPYC)."]}